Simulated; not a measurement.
{"formula": "Cs3Cd2PuCl9", "space_group": "P-3m1", "property": "altermagnetism and spin splitting", "method": {"name": "r²SCAN+U (U = 1 eV on Pu)", "program": "dft", "known_error": "Its classing of a given order agreed with a second analysis for all 137 antiferromagnets in our tests, so it is as sure as the calculated order and structure."}, "notes": ["These values belong to the calculated collinear order, which may well not be the real one, and another order would have others.", "The values leave out spin–orbit coupling.", "The remaining notes are on the crystal's structure and ground state.", "In our tests, r²SCAN+U put plutonium's dihalides, Pu₂Cl₅ and Pu₂Br₅ 40 to 110 meV per atom below mixtures of the metal and the trihalide. That is doubtful, since a study of the phase diagram of Pu and PuCl₃ found no lower chloride (Los Alamos report LADC-5728).", "The moments on plutonium are the spins alone, without the orbital moment, which opposes the spin and is usually as large or larger. The real moments on plutonium, and their order, may be quite different, and in many such metals they vanish. With five 5f electrons plutonium's real moment is about 1 μB at most, and with six it is zero, so a larger spin here doesn't mean a larger real moment.", "r²SCAN+U can choose the wrong magnetic order, or give one to a crystal that really has none."], "caution": "The crystal's structure or ground state is in some doubt; see the notes after the results.", "structure": {"cell": {"a": 7.647, "c": 9.36}, "sites": [["Cs", "1a", 0, 0, 0], ["Cs", "2d", "1/3", "2/3", 0.3227], ["Cd", "2d", "1/3", "2/3", 0.8449], ["Pu", "1b", 0, 0, 0.5], ["Cl", "3e", 0.5, 0, 0], ["Cl", "6i", 0.1721, 0.8279, 0.6704]], "relaxed_in": "r²SCAN+U (U = 1 eV on Pu)", "starting_structure": "a calculated one from the Alexandria database"}, "values": {"is_altermagnet": false, "largest_spin_moment_within_a_sphere_μB": 5.18}, "ground_state": {"method": "r²SCAN+U", "program": "dft", "energy_above_hull_meV_per_atom": 56, "magnetic_order": "antiferromagnetic"}, "notes_on_the_results": {"notes": ["In the calculated order, spins are parallel out to 7.65 Å, and opposed in all of the Pu–Pu pairs at 9.36 Å and in all at 12.09 Å. The real crystal's pattern can be another.", "It isn't an altermagnet, since a translation takes one spin's atoms to the other's, which makes the two spins' bands the same at every k-point. None of the orders that were searched is one.", "The remaining notes are on the crystal's structure and ground state.", "An order of the f orbitals shifts atoms by up to 0.04 Å, which is averaged out in the structure that is given.", "The crystal comes out as a metal with its U, which suits insulators: a U favours moments, and an order of charges or orbitals that would open a gap can be missed."]}}